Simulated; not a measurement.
{"reaction": "MoCp(allyl)(CO)2 → MoCp(CO)2 + allyl", "what": "Loss of allyl from (allyl)dicarbonyl(cyclopentadienyl)molybdenum as a radical, in the gas", "ligands": {"Cp": "cyclopentadienyl", "allyl": "allyl", "CO": "carbonyl"}, "about": "Each species is calculated as one uncharged molecule in vacuum, in its lowest form found, whatever its form in a real solid, liquid or vapour. Molecules are chosen to fill series, and some have never been made.", "method": {"program": "The DFT code, in Gaussian basis sets, with all electrons and scalar relativity (X2C).", "structures": "Shapes, conformers and spins were searched with the learned potential OrbMol-v2. The lowest few of each spin were then relaxed in PBE0-D3(BJ), which also gave the harmonic vibrations. That used x2c-TZVPPall on C and H, and the energies' basis on other atoms.", "energies": "Single points on those structures, each with a search for lower electronic states, in x2c-TZVPPall (quadruple zeta from K on) with added diffuse functions, and with no counterpoise correction. Open shells are unrestricted, and so is a singlet where that lowers it. Each species has the spin that is lowest in ωB97M-V, which is the main method. ωB97M(2) is a double hybrid. Its second-order term can fail badly for a partly filled d shell, above all in the first row.", "CCSD(T)": "On restricted Hartree–Fock orbitals, in x2c-TZVPPall, plus MP2's change on going to x2c-QZVPPall with added diffuse functions. Hf to Hg instead have cc-pwCVTZ-PP and cc-pwCVQZ-PP, with core potentials. The valence is correlated, with any shells just under it, and the rest is frozen. It isn't extrapolated to a complete basis. Where CCSD(T)'s reference wasn't Hartree–Fock's lowest determinant, both runs of MP2 kept that reference, by maximum overlap. ", "thermal_terms": "An ideal gas at 1 bar, of rigid rotors with PBE0-D3(BJ)'s unscaled harmonic vibrations. The entropy of modes under about 100 cm⁻¹ is damped by Grimme's formula. Only one conformer counts, so entropies and free energies of floppy molecules are rough. All the methods share these terms, and the spin–orbit shift.", "charges_and_bond_orders": "Intrinsic charges and spin populations come from the DFT code's own form of intrinsic atomic orbitals, and bond orders are Wiberg–Mayer indices in similar orbitals.", "spin_orbit_coupling": "Its shift is that of self-consistent two-component PBE0, in a triple-zeta basis with spin–orbit core potentials on heavy atoms. A light degenerate radical has its first-order lowering instead, and a free F, Cl or Br atom has its hydride's shift plus that lowering (an atom's from the DFT code's built-in PBE atom)."}, "check_against_measurements": "This reaction counts as unchecked, as the check had too few cases like it. On 30 measured transition metals' bond enthalpies (nearly all to F, Cl or methyl, and none of them to Zr or Hf), ωB97M-V is off by a mean of 18 kJ/mol (4.8%), and passes the marks that were set beforehand.", "check_of_the_search": "Of 139 random reactions that were searched again, with 2.5 times the effort and other random starts, 0 of 263 species and 2 of 32 saddles came out over 4 kJ/mol lower. The largest fall in a barrier was 41 kJ/mol (13%). The reaction enthalpies moved by a mean of 0.1 kJ/mol (0.04%). That leaves out 1 whose repeat hadn't ended.", "doubts": ["Some of these results are doubtful; see the notes after them."], "products_less_reactants": {"enthalpy_at_298_K_kJ_per_mol": {"ωB97M-V": 331.8, "PBE0-D3(BJ)": 329.3, "r²SCAN-D4": 314.6, "ωB97M(2)": 361.9, "CCSD(T)": 351.3}, "agreement": "The 5 values agree on its sign. They span 47 kJ/mol, or 14% of ωB97M-V's.", "its_parts_kJ_per_mol": {"ωB97M-V electronic energy": 345.7, "spin–orbit shift": -0.3, "PBE0-D3(BJ) zero-point energy": -17.2, "heating to 298 K": 3.6}, "PBE0-D3(BJ)_entropy_at_298_K_J_per_mol_K": 204, "ωB97M-V_Gibbs_energy_at_1_bar_kJ_per_mol": {"298 K": 271, "500 K": 229, "700 K": 187}, "D3(BJ)_dispersion's_part_of_PBE0's_value_kJ_per_mol": 23.4}, "the_broken_bond_in_PBE0-D3(BJ)": {"ligand": "allyl", "binds": "by 3 of its 3 possible donor atoms", "distances_Å": {"Mo–C": [2.205, 2.315, 2.316]}, "sum_of_those_bonds'_orders": 1.35, "ligand's_intrinsic_charge_e": -0.17, "ligand's_Bader_charge_e": -0.29, "electronic_energy_to_part_the_unrelaxed_fragments_kJ_per_mol": 394, "their_relaxation_afterwards_kJ_per_mol": {"the rest": -4, "the ligand": -46}}, "ceilings_on_the_rate": {"method": "A rough ceiling, as no path was searched: the equilibrium constant, times the rate at which the two products would rejoin if every collision of hard spheres 5 Å across did so, and at most kT/h. A barrier to rejoining, a change of spin or the need to line up makes the real rate lower, perhaps by powers of ten. It's the forward rate alone, in the high-pressure limit, so a small molecule at a reactor's pressure can be far slower, and a surface far faster. The rates aren't checked against measurements, and an error of 10 kJ/mol changes one 8-fold at 300 °C. The methods share their entropies, whose error can be tenfold too, and isn't in the spread.", "200 °C": {"log10_of_the_rate_per_s": {"ωB97M-V": -16.1, "PBE0-D3(BJ)": -15.8, "r²SCAN-D4": -14.2, "ωB97M(2)": -19.4, "CCSD(T)": -18.2}, "spread_across_methods_in_powers_of_ten": 5.2, "in_ωB97M-V": {"set_by": "the products' parting", "ΔH_kJ_per_mol": 331, "log10_of_the_prefactor_of_exp(−ΔH/RT)_per_s": 20.5}}, "300 °C": {"log10_of_the_rate_per_s": {"ωB97M-V": -9.7, "PBE0-D3(BJ)": -9.5, "r²SCAN-D4": -8.1, "ωB97M(2)": -12.4, "CCSD(T)": -11.5}, "spread_across_methods_in_powers_of_ten": 4.3, "in_ωB97M-V": {"set_by": "the products' parting", "ΔH_kJ_per_mol": 330, "log10_of_the_prefactor_of_exp(−ΔH/RT)_per_s": 20.4}}, "400 °C": {"log10_of_the_rate_per_s": {"ωB97M-V": -5.2, "PBE0-D3(BJ)": -5.1, "r²SCAN-D4": -3.9, "ωB97M(2)": -7.6, "CCSD(T)": -6.8}, "spread_across_methods_in_powers_of_ten": 3.7, "in_ωB97M-V": {"set_by": "the products' parting", "ΔH_kJ_per_mol": 329, "log10_of_the_prefactor_of_exp(−ΔH/RT)_per_s": 20.3}}}, "species": [{"species": "MoCp(allyl)(CO)2", "name": "(allyl)dicarbonyl(cyclopentadienyl)molybdenum", "formula": "C10H10MoO2", "spin": "singlet", "spins_tried": ["singlet", "triplet", "quintet"], "starts_relaxed": {"by the learned potential": 46, "by DFT, until clearly higher": 7}, "in_PBE0-D3(BJ)": {"bonds_to_the_centre": [{"ligand": "Cp", "count": 1, "binds": "by 5 of its 5 possible donor atoms", "distances_Å": {"Mo–C": [2.303, 2.338, 2.339, 2.393, 2.394]}, "sum_of_those_bonds'_orders": 1.21, "ligand's_intrinsic_charge_e": -0.25}, {"ligand": "allyl", "count": 1, "binds": "by 3 of its 3 possible donor atoms", "distances_Å": {"Mo–C": [2.205, 2.315, 2.316]}, "sum_of_those_bonds'_orders": 1.35, "ligand's_intrinsic_charge_e": -0.17}, {"ligand": "CO", "count": 2, "distances_Å": {"Mo–C": 1.937}, "bond_order": 1.12, "relaxed_force_constant_N_per_m": 322, "ligand's_intrinsic_charge_e": -0.11}], "angles_degrees": {"C–Mo–C": [80], "C–Mo–Cp": [121], "C–Mo–allyl": [97], "Cp–Mo–allyl": [129]}, "centre's_charge_e": {"intrinsic": 0.64, "Bader": 1.33}, "dipole_moment_D": 4.24, "highest_filled_level_eV": -5.75, "orbital_gap_eV": 4.95, "zero_point_energy_kJ_per_mol": 456.1, "entropy_at_298_K_J_per_mol_K": 458, "strongest_harmonic_infrared_bands_[cm⁻¹,km/mol]": [[502, 28], [645, 29], [820, 74], [1997, 912], [2060, 1062]], "atoms_Å": "Mo 0.000 0.000 0.000; C 1.358 0.510 1.834; C 0.423 1.566 1.759; C 0.624 2.248 0.536; C 1.684 1.617 -0.151; C 2.143 0.537 0.650; H 1.470 -0.181 2.654; H -0.319 1.807 2.505; H 0.061 3.100 0.185; H 2.088 1.917 -1.105; H 2.966 -0.120 0.418; C -1.770 0.519 -1.398; C -2.136 0.545 -0.038; C -2.109 -0.656 0.698; H -1.693 1.457 -1.935; H -2.049 -0.332 -2.006; H -2.279 1.492 0.470; H -2.409 -1.579 0.218; H -2.291 -0.618 1.765; C 0.401 -0.692 -1.765; O 0.667 -1.097 -2.810; C 0.057 -1.898 0.388; O 0.117 -3.023 0.626"}}, {"species": "MoCp(CO)2", "name": "dicarbonyl(cyclopentadienyl)molybdenum", "formula": "C7H5MoO2", "spin": "doublet", "⟨S²⟩_in_ωB97M-V": 0.757, "spins_tried": ["doublet", "quartet", "sextet"], "electronic_energies_of_other_low_spins_over_this_one_kJ_per_mol": {"quartet": {"ωB97M-V": 13.9, "PBE0-D3(BJ)": 14.9, "r²SCAN-D4": 21.7, "ωB97M(2)": 31.0}}, "starts_relaxed": {"by the learned potential": 58, "by DFT, until clearly higher": 4}, "in_PBE0-D3(BJ)": {"bonds_to_the_centre": [{"ligand": "Cp", "count": 1, "binds": "by 5 of its 5 possible donor atoms", "distances_Å": {"Mo–C": [2.24, 2.295, 2.295, 2.374, 2.375]}, "sum_of_those_bonds'_orders": 1.51, "ligand's_intrinsic_charge_e": -0.25}, {"ligand": "CO", "count": 2, "distances_Å": {"Mo–C": 1.948}, "bond_order": 1.19, "relaxed_force_constant_N_per_m": 281, "ligand's_intrinsic_charge_e": -0.15}], "angles_degrees": {"C–Mo–C": [80], "C–Mo–Cp": [122]}, "centre's_charge_e": {"intrinsic": 0.55, "Bader": 1.14}, "centre's_intrinsic_spin_population": 0.81, "dipole_moment_D": 4.31, "highest_filled_level_eV": -5.68, "orbital_gap_eV": 2.97, "zero_point_energy_kJ_per_mol": 265.1, "entropy_at_298_K_J_per_mol_K": 405, "strongest_harmonic_infrared_bands_[cm⁻¹,km/mol]": [[470, 49], [552, 18], [811, 42], [1969, 1263], [2049, 1142]], "atoms_Å": "Mo 0.000 0.000 0.000; C 1.978 -0.956 0.665; C 1.884 -0.945 -0.759; C 1.926 0.419 -1.176; C 2.031 1.230 -0.025; C 2.063 0.381 1.112; H 1.995 -1.835 1.289; H 1.870 -1.808 -1.403; H 1.897 0.768 -2.196; H 2.082 2.308 -0.012; H 2.142 0.701 2.140; C -1.058 -0.133 -1.630; O -1.612 -0.275 -2.631; C -1.004 -1.629 0.366; O -1.528 -2.642 0.531"}}, {"species": "allyl", "name": "allyl radical", "formula": "C3H5", "smiles": "[CH2]C=C", "spin": "doublet", "⟨S²⟩_in_ωB97M-V": 0.783}], "notes_on_the_results": {"doubts": ["In ωB97M-V the quartet of MoCp(CO)2 is only 14 kJ/mol higher, which is too little to be sure of its spin.", "The DFT code warned of allyl in CCSD(T) (reference not lowest), so that method's value is less sure."]}, "run_times": ["search over shapes, conformers and spins, with the learned potential OrbMol-v2, 3 runs (8 to 23 atoms): 24 to 282 s each on 4 vCPUs (AMD EPYC, Intel Xeon).", "PBE0-D3(BJ) relaxations and vibrations, in the DFT code (23 atoms): 680 s on 16 vCPUs (AMD EPYC).", "single points in four functionals, with PBE0's charges and bond orders, in the DFT code (23 atoms): 126 s on 16 vCPUs (AMD EPYC).", "PBE0-D3(BJ) relaxations and vibrations, in the DFT code (15 atoms): 879 s on 8 vCPUs (AMD EPYC).", "single points in four functionals, with PBE0's charges and bond orders, in the DFT code, 2 runs (15 atoms): 216 to 269 s each on 8 vCPUs (AMD EPYC).", "PBE0-D3(BJ) relaxations and vibrations, in the DFT code (8 atoms): 36 s on 4 vCPUs (AMD EPYC).", "single points in four functionals, with PBE0's charges and bond orders, in the DFT code (8 atoms): 14 s on 4 vCPUs (AMD EPYC).", "PBE0 single points without and with spin–orbit coupling, in the DFT code, 2 runs (15 to 23 atoms): 24 to 99 s each on 8 vCPUs (AMD EPYC).", "CCSD(T) in a triple-zeta basis, and MP2 in a quadruple-zeta one, in the DFT code, 2 runs (15 to 23 atoms): 44 to 81 s each on one H200.", "PBE0 single points without and with spin–orbit coupling, in the DFT code (8 atoms): 6 s on 4 vCPUs (AMD EPYC).", "CCSD(T) in a triple-zeta basis, and MP2 in a quadruple-zeta one, in the DFT code, 2 runs (8 atoms): 27 to 34 s each on 8 vCPUs (AMD EPYC).", "PBE0-D3(BJ) single points of the two unrelaxed fragments, in the DFT code (15 atoms): 12 s on 8 vCPUs (AMD EPYC)."]}